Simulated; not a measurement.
{"formula": "Na8GeO6", "space_group": "P6_3cm", "property": "band gap", "method": {"name": "HSE06, without phonons or spin–orbit coupling, but for the values that name the coupling", "program": "dft", "known_error": "In our tests on 31 oxides and halides of Zn, Cd, Ga, In, Ge, Sn or Sb, HSE06's gap was nearly always narrower than the measured one, by 0.55 eV on average."}, "values": {"band_gap_eV": 3.14, "gap_type": "indirect", "valence_top_at": "K", "conduction_bottom_at": "Γ", "least_direct_gap_eV": 3.27, "least_direct_gap_at": "Γ", "band_gap_with_spin_orbit_eV": 3.14}, "structure": {"cell": {"a": 6.259, "c": 12.521}, "sites": [["Na", "4b", "1/3", "2/3", 0], ["Na", "6c", 0.2946, 0, 0.1425], ["Na", "6c", 0.3942, 0, 0.7884], ["Ge", "2a", 0, 0, 0.4151], ["O", "2a", 0, 0, 0.2709], ["O", "4b", "1/3", "2/3", 0.1902], ["O", "6c", 0.2686, 0, 0.9595]], "relaxed_in": "r²SCAN", "starting_structure": "a calculated one from the Open Quantum Materials Database"}, "ground_state": {"method": "r²SCAN", "program": "dft", "energy_above_hull_meV_per_atom": 26, "band_gap_eV": 2.16, "magnetic_order": "none"}, "notes_on_the_results": {"notes": ["Spin–orbit coupling doesn't change the gap in r²SCAN on this structure, and so is taken not to change HSE06's."]}, "run_times": {"this_property": ["HSE06 single point with band energies (30 atoms, 32 k-points, bands at 2 k-points): 1.7 min on 16 vCPUs (Intel Xeon).", "r²SCAN+SOC single point with band energies (30 atoms, 32 k-points, with a search for the band edges over many further k-points): 70 s on 16 vCPUs (Intel Xeon).", "Together these used 46 vCPU-minutes.", "Of these, the runs added for a study of the band edges with spin–orbit coupling (methods run: r²SCAN+SOC) used 19 vCPU-minutes.", "A calculation may also rest on runs that weren't added for it."]}}